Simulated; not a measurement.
{"formula": "Ti6TaZn5", "space_group": "Immm", "property": "electric field gradients and quadrupole couplings", "method": {"name": "r²SCAN", "program": "dft", "known_error": "In our tests on 74 crystals, none a known magnet or with a U, 83 quadrupole couplings lay typically 10% from the measured ones, but small ones can be far off, and in four salts with nearly degenerate d orbitals Fe's Mössbauer splittings were mostly 1.6 to 3 times too large."}, "notes": ["The gradients are for atoms at rest. Vzz is the tensor's principal value of largest size. A coupling is the size of eQVzz/h, for the isotope's tabulated quadrupole moment Q (Stone, IAEA, INDC(NDS)-0833, 2021). A site's number counts its element's sites in the structure's order.", "Spin–orbit coupling is left out, which can move the gradients at and beside Ta. In our tests it moved some heavy elements' by next to nothing, and Bi's in Bi₂Se₃ by over half.", "The gradients are those of the magnetic state, whose order, uneven filling of the orbitals or slight distortion can give a site a gradient or an asymmetry that the structure's symmetry forbids. Where it makes a site's atoms differ, the largest is given. An NQR line leaves out the hyperfine field of that order, which would split it."], "caution": "Some of these results are doubtful; see the notes after them.", "values": {"sites": {"Ti1": {"Vzz_1e21_V_per_m2": 1.97, "asymmetry": 0.91, "isotope": "49Ti", "quadrupole_coupling_size_MHz": 11.7, "highest_NQR_line_MHz": 2.29}, "Ti2": {"Vzz_1e21_V_per_m2": -1.77, "asymmetry": 0.11, "isotope": "49Ti", "quadrupole_coupling_size_MHz": 10.6, "highest_NQR_line_MHz": 2.26}, "Ta": {"Vzz_1e21_V_per_m2": 2.2, "asymmetry": 0.8, "isotope": "181Ta", "quadrupole_coupling_size_MHz": 169, "highest_NQR_line_MHz": 33.6}, "Zn1": {"Vzz_1e21_V_per_m2": -3.05, "asymmetry": 0.33, "Vzz_axis": "along b", "isotope": "67Zn", "quadrupole_coupling_size_MHz": 8.98, "highest_NQR_line_MHz": 2.64}, "Zn2": {"Vzz_1e21_V_per_m2": 2.11, "asymmetry": 0.54, "Vzz_axis": "along b", "isotope": "67Zn", "quadrupole_coupling_size_MHz": 6.23, "highest_NQR_line_MHz": 1.78}, "Zn3": {"Vzz_1e21_V_per_m2": -0.48, "asymmetry": 0.27, "Vzz_axis": "at 55° to its shortest bond (to Ti)", "isotope": "67Zn", "quadrupole_coupling_size_MHz": 1.42, "highest_NQR_line_MHz": 0.421}}}, "structure": {"cell": {"a": 4.491, "b": 6.244, "c": 13.455}, "sites": [["Ti", "4g", 0, 0.2527, 0], ["Ti", "8l", 0, 0.2503, 0.3327], ["Ta", "2b", 0, 0.5, 0.5], ["Zn", "2c", 0.5, 0.5, 0], ["Zn", "4i", 0, 0, 0.1614], ["Zn", "4j", 0.5, 0, 0.3332]], "relaxed_in": "r²SCAN", "starting_structure": "a calculated one from the Alexandria database"}, "ground_state": {"method": "r²SCAN", "program": "dft", "energy_above_hull_meV_per_atom": 49, "magnetic_order": "antiferromagnetic"}, "notes_on_the_results": {"notes": ["At Ti1, Ti2 and Ta, a coarser mesh of k-points may change the gradient by up to a quarter, or by 0.04 × 10²¹ V/m² where it is small.", "Where the asymmetry is near 1, Vzz's sign and axis say little.", "The remaining notes are on the crystal's structure and ground state.", "DFT often gives a metal weak moments that the real one lacks, so this one's may not be real.", "In its magnetic order, a distortion strains the crystal by up to 0.9% and shifts atoms by up to 0.05 Å, which is averaged out in the structure that is given."]}, "run_times": {"this_property": ["r²SCAN single point with electric field gradients, 2 runs (24 atoms, spin-polarised): 83 s (240 k-points) and 2.2 min (480 k-points) on 16 vCPUs (AMD EPYC)."]}}